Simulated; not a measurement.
{"formula": "GeAt4O12", "space_group": "P-1", "property": "point defect", "of": {"defect": "Zr on At's site", "site": ["At", "2i", 0.4894, 0.7794, 0.728]}, "method": {"name": "r²SCAN supercell at one k-point, searched from several starting structures in PBEsol, corrected for its size, and set against HSE06's band edges", "program": "VASP 6.6.1, with our DFT code for the band edges and the permittivity, and pydefect 0.10.1 for the correction", "known_error": "Twenty-four acceptors' levels were 0.26 eV from measured ones on average, and mostly too deep; formation energies were 0.5 eV off for Schottky and Frenkel pairs, nearly all in halides, and a like calculation of neutral oxygen vacancies was 0.8 eV off."}, "notes": ["The band edges are HSE06's, by our DFT code, 3.3 eV apart. Aligned by the mean electrostatic potential, HSE06's valence-band top lies 0.57 eV below r²SCAN's, and its conduction-band bottom 0.25 eV above r²SCAN's, whose gap is 2.48 eV with the supercell's settings. These values leave out spin–orbit coupling, which narrows the ground state's gap by 0.44 eV. Unless it is said below, a deep level stays put while those edges move, so its depth changes by that edge's shift.", "Only the nearest neighbours are listed, so longer bonds may be left out.", "The remaining notes are on the crystal's structure and ground state.", "Nearly all the compounds of At from which the hull is built are copies of like elements' compounds, so a missing competing phase is likelier than usual.", "Spin–orbit coupling, left out unless a result names it, is strong in At. In our r²SCAN tests it raised four astatides' formation energies by 0.2 eV per At atom, lowered KAtF₄'s by as much, and narrowed the astatides' gaps by up to 0.9 eV.", "The gap in r²SCAN is typically 20 to 30% too narrow, by our tests.", "With spin–orbit coupling a gap in r²SCAN is usually too narrow, so it needn't be nearer the real one than the gap without."], "caution": "Some of these results are doubtful; see the notes after them.", "structure": {"cell": {"a": 5.065, "b": 6.019, "c": 8.132, "alpha": 88.39, "beta": 87.1, "gamma": 89.83}, "sites": [["Ge", "1a", 0, 0, 0], ["At", "2i", 0.0113, 0.7181, 0.3345], ["At", "2i", 0.4894, 0.7794, 0.728], ["O", "2i", 0.1593, 0.2391, 0.8773], ["O", "2i", 0.1894, 0.0426, 0.1934], ["O", "2i", 0.179, 0.5712, 0.6087], ["O", "2i", 0.2694, 0.1092, 0.5484], ["O", "2i", 0.2723, 0.8001, 0.9319], ["O", "2i", 0.3437, 0.4954, 0.2167]], "relaxed_in": "r²SCAN", "starting_structure": "a guess, made by putting other elements into another crystal's structure, with its cell estimated from like compounds, by learned potentials and a fit to DFT's volumes"}, "values": {"stable_charges": null, "transition_levels": null, "formation_energy_with_fermi_level_at_valence_band_top_eV": null, "formation_energy_with_fermi_level_in_mid_gap_eV": null}, "ground_state": {"method": "r²SCAN", "program": "our DFT code", "energy_above_hull_meV_per_atom": 58, "magnetic_order": "none"}, "notes_on_the_results": {"notes": ["Charges from +3 to −1 were calculated, in a supercell of 68 atoms whose images lie 10.1 Å apart. There, at one mean-value k-point, away from Γ, VASP relaxed 19 defect structures with PBEsol, and then, with r²SCAN, the best at each charge that the defect held. A relaxation stops, often at its first step in the second functional, once it is predicted to gain under 4 meV more in the first or 8 meV in the second, and that gain is counted. One that runs out of steps may have up to 50 meV left. The size correction (after Kumagai and Oba) uses a static permittivity of 14 to 34 by axis. Of two sites it is on the one that is lowest at a charge of −1, by 0.34 eV in PBEsol. Its other charges were started only there, and on another site its levels may differ.", "The defect's levels aren't settled, since at a charge of +3 the whole cell rearranged. Started from the same rearrangement, the perfect supercell gains nothing that matters in PBEsol, so the rearrangement is the defect's own, and reaches too far for this cell.", "The study goes on without counting those runs of the defect, so none of the numbers below is settled. As the Fermi level rises through the gap, the defect's charge goes from +2 to −1. (+2/−1) lies 1.01 eV above the valence-band top and 2.30 eV below the conduction-band bottom. It takes more than one electron at once (negative U), and there the charge +1 lies 0.88 eV higher and 0 lies 0.10 eV higher with its hole self-trapped (and its self-interaction taken out). A missing state could only deepen the acceptor level.", "At a charge of −1, it has 5 O at 1.93 to 2.30 Å, where At had 4 O at 1.91 to 2.28 Å. At a charge of +2, with one unpaired electron and 93% of the atoms' spin on two O, it has 7 O at 2.03 to 2.28 Å, where At had 4 O at 1.91 to 2.28 Å, and lies 0.6 Å off the site, and one O atom has moved 1.6 Å off its site, and two O have formed a bond of 1.34 Å.", "Formation energy, not settled: 1.14 eV with the Fermi level in mid-gap (−0.23 eV at the valence-band top and −0.51 eV at the conduction-band bottom), with chemical potentials, counted from the elements at 0 K, of −10.43 eV for Zr and 0.00 eV for At, in equilibrium with elemental At, solid At₂O₅ (structure by analogy), solid GeO₂ from the Materials Project and solid ZrGeO₄ from the Materials Project. By these energies the crystal can't form from O₂ at 1000 K and 1 bar (−1.10 eV for O), so, of the growths that its competing phases allow, the one that needs the least of that gas is taken, whether or not it is the best. Where the energy is below zero, the defect would form until it had moved the Fermi level. These energies put the crystal 58 meV per atom above its competing phases of other formulas, so it is taken as level with them, which narrows the chemical potentials' range or fixes them.", "At a charge of 0 the defect can capture an electron from the conduction-band bottom, which frees 2.40 eV. Its luminescence isn't settled, since its levels aren't, so these numbers are only for information. The atoms then move, by 3.0 amu^½ Å in mass-weighted distance, and give 1.18 eV to phonons, so the emission peaks at 1.22 eV. Of that relaxation, 0.29 eV is the correction for the cell's size, mostly for the ions' polarisation beyond it. The motion and its forces are only those within the cell. By the forces that set off that motion, the phonons' mean energy is 52 meV, and so the Huang–Rhys factor is 23. That makes the band 0.58 eV wide at half its height in the cold, and 0.67 eV at 300 K. The two states' parabolas cross 0.32 eV up, which is the classical barrier to capture without light. Any error in HSE06's gap passes into these energies. This capture is at the level (0/−1), 0.90 eV above the valence-band top and 2.40 eV below the conduction-band bottom. That isn't among the levels above, since the state at a charge of 0 misses being stable by 0.10 eV where it comes nearest. In that state the hole traps itself. 76% of its orbital is on one O, with 8% on another O nearby. The first O's bond to Ge, of 1.81 Å, lengthens by 0.06 Å, and its bond to Zr, of 1.93 Å, lengthens by 0.21 Å.", "At a charge of +3 at least one starting structure didn't settle, or rearranged the whole cell, and is left out. Where Zr has a partly filled d or f shell, its levels are less sure, since r²SCAN misplaces such a shell.", "These further numbers aren't settled. A state at a charge of +3 isn't counted, since the whole cell rearranged. If it is counted, then by r²SCAN's own states, at +3, +2, +1, 0 and −1, without the trapped one, (+3/+2) lies 0.24 eV above the valence-band top."]}, "run_times": {"this_property": ["Our DFT code, r²SCAN single point (17 atoms, 40 k-points): 19 s on 4 vCPUs (Intel Xeon).", "Our DFT code, HSE06 single point with band energies (17 atoms, 40 k-points, bands at 2 k-points): 2.3 min on 16 vCPUs (Intel Xeon).", "Our DFT code, r²SCAN single point with band energies (17 atoms, 80 k-points, bands at 4 k-points): 17 s on 16 vCPUs (Intel Xeon).", "Our DFT code, r²SCAN DFPT Γ-point phonons, permittivity and Born charges with their ground state (17 atoms, 72 k-points, 384-point k-mesh for the field's response in a reduced basis): 45 min on 16 vCPUs (Intel Xeon).", "pydefect, finite-size charge corrections, 32 runs: 2 to 4 s each on 4 vCPUs, summing to 80 s.", "Its runs, timed or not, include those on the perfect crystal, and any on an element, but not those behind its hull of competing phases."]}}